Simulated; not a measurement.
{"formula": "SrCuSF", "space_group": "P4/nmm", "property": "relaxed structure and formation energy", "method": {"name": "r²SCAN", "program": "dft", "known_error": "On compounds other than oxides and halides in our tests, it missed measured formation enthalpies by 0.06 eV per atom and volumes by 1.6% on average. Its competing phases and elements may have used any of our builds. Put on one zero, their energies agreed within 0.13 meV per atom in nine of ten, but about one magnetic run in fifty ended in another state."}, "notes": ["A learned potential took the relaxation's first steps, and DFT finished it. No distortion of lower symmetry was looked for, except any that an order of spins or orbitals brings, so the crystal may be unstable against one.", "The hull is built from a list of measured and predicted phases of these elements, in the same method. Most of those were relaxed by a learned potential and then loosely by DFT, which in a few left the potential's cell as it was.", "In our tests the cohesive energies of 22 transition metals missed by 0.4 eV per atom on average, and a compound carries its elements' errors in proportion.", "Our list of phases has no other structure of this formula, so none was compared.", "r²SCAN puts Cu's and Ag's filled d levels too high, so such a compound's gap is typically 0.6 to 1.1 eV too narrow, and can close."], "structure": {"origin_choice": 2, "cell": {"a": 3.935, "c": 8.664}, "sites": [["Sr", "2c", 0.25, 0.25, 0.3308], ["Cu", "2a", 0.75, 0.25, 0], ["S", "2c", 0.25, 0.25, 0.8396], ["F", "2b", 0.75, 0.25, 0.5]], "relaxed_in": "r²SCAN", "before_relaxation": {"source": "a calculated one from the Materials Project", "space_group": "P4/nmm", "origin_choice": 2, "cell": {"a": 3.939, "c": 8.647}, "sites": [["Sr", "2c", 0.25, 0.25, 0.3301], ["Cu", "2a", 0.75, 0.25, 0], ["S", "2c", 0.25, 0.25, 0.8398], ["F", "2b", 0.75, 0.25, 0.5]]}}, "values": {"formation_energy_eV_per_atom": -2.306, "energy_above_hull_meV_per_atom": 0, "cohesive_energy_eV_per_atom": 4.69, "band_gap_eV": 2.04, "gap_is_direct": true, "least_direct_gap_eV": 2.04, "density_g_per_cm3": 5.01, "volume_Å3_per_atom": 16.77, "magnetic_order": "none", "dimensions_of_bonding": 3, "is_polar": false, "nearest_neighbours_Å": {"Cu–S": 2.41, "Sr–F": 2.45}, "neighbours": {"Sr": "4 F at 2.45 Å and 4 S at 3.15 Å", "Cu": "4 S at 2.41 Å and 4 Cu at 2.78 Å [CuS₄ tetrahedron]", "S": "4 Cu at 2.41 Å and 4 Sr at 3.15 Å", "F": "4 Sr at 2.45 Å"}, "shortest_distances_of_other_pairs_Å": {"Sr–Cu": 3.48, "Sr–Sr": 3.94}, "lowest_mixture_of_other_formulas": [{"formula": "SrF2", "space_group": "Fm-3m", "share_of_atoms": 0.375, "formation_energy_eV_per_atom": -4.24, "structure_is_from": "the Materials Project"}, {"formula": "Cu3S2", "space_group": "P-42_1m", "share_of_atoms": 0.312, "formation_energy_eV_per_atom": -0.267, "structure_is_by_analogy": true}, {"formula": "SrS", "space_group": "Fm-3m", "share_of_atoms": 0.25, "formation_energy_eV_per_atom": -2.464, "structure_is_from": "the Materials Project"}, {"formula": "Cu", "share_of_atoms": 0.062}], "energy_above_that_mixture_meV_per_atom": -17}, "measured": ["Measured: band gap 3.1 eV.", "Measured: volume 16.94 Å³/atom (diffraction)."], "notes_on_the_results": {"notes": ["Through its 4 S and 4 F, Sr shares faces with 4 Sr, edges with 4 Sr and 4 Cu, and corners with 4 Sr and 8 Cu. Through its 4 S, Cu shares edges with 4 Sr and 4 Cu, and corners with 8 Sr and 4 Cu (Cu–S–Cu 110°).", "The formation energy is relative to fcc Sr (ferromagnetic in r²SCAN, unlike the real metal; the moments lower that metal by about 8 meV per Sr atom), fcc Cu, orthorhombic S₈ and F₂ molecules.", "The relaxed crystal is itself among the listed phases, one from the Materials Project, and the Materials Project or the COD lists a sample in its space group.", "No moments survive from a start with parallel spins.", "The band gap is direct, at Γ."]}, "run_times": {"relaxation_and_ground_state": ["r²SCAN single point, 2 runs (8 atoms): 8 s (64 k-points, spin-polarised) and 10 s (294 k-points) on 4 vCPUs (AMD EPYC).", "r²SCAN relaxation (8 atoms, 64 k-points, 5 steps): 9 s on 4 vCPUs (AMD EPYC).", "r²SCAN single point with band energies, 2 runs (8 atoms, 64 k-points): 6 s (bands at 3 k-points) and 10 s (bands at 63 k-points) on 4 vCPUs (AMD EPYC).", "Together these used 2.9 vCPU-minutes."]}}